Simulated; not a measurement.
{"formula": "Cs2MgBr3Cl", "space_group": "Immm", "property": "relaxed structure and formation energy", "method": {"name": "r²SCAN+rVV10", "program": "dft"}, "notes": ["A learned potential took the relaxation's first steps, and DFT finished it. No distortion of lower symmetry was looked for, except any that an order of spins or orbitals brings, so the crystal may be unstable against one.", "The hull is built from a list of measured and predicted phases of these elements, in the same method. Most of those were relaxed by a learned potential and then loosely by DFT, which in a few left the potential's cell as it was.", "A label such as Br1 counts that element's sites, in the structure's order.", "The formation energy is relative to bcc Cs, hcp Mg, solid Br₂ and Cl₂ molecules.", "Our list of phases has no other structure of this formula, so none was compared.", "The gap of a halide in r²SCAN+rVV10 is typically 25 to 35% too narrow, by our tests."], "structure": {"cell": {"a": 5.085, "b": 5.358, "c": 17.598}, "sites": [["Cs", "4i", 0, 0, 0.357], ["Mg", "2a", 0, 0, 0], ["Br", "2d", 0.5, 0, 0.5], ["Br", "4i", 0, 0, 0.1522], ["Cl", "2b", 0, 0.5, 0.5]], "relaxed_in": "r²SCAN+rVV10", "before_relaxation": {"source": "a calculated one from the Alexandria database", "space_group": "Immm", "cell": {"a": 5.208, "b": 5.487, "c": 17.946}, "sites": [["Cs", "4i", 0, 0, 0.3578], ["Mg", "2a", 0, 0, 0], ["Br", "2d", 0.5, 0, 0.5], ["Br", "4i", 0, 0, 0.1497], ["Cl", "2b", 0, 0.5, 0.5]]}}, "values": {"formation_energy_eV_per_atom": -2.046, "energy_above_hull_meV_per_atom": 11, "cohesive_energy_eV_per_atom": 3.35, "band_gap_eV": 4.81, "gap_is_direct": false, "least_direct_gap_eV": 4.94, "density_g_per_cm3": 3.92, "volume_Å3_per_atom": 34.25, "magnetic_order": "none", "dimensions_of_bonding": 3, "is_polar": false, "nearest_neighbours_Å": {"Mg–Cl": 2.54, "Mg–Br": 2.68, "Cs–Br": 3.58}, "neighbours": {"Cs": "7 Br (2 at 3.58, 1 at 3.60 and 4 at 3.70 Å) and 2 Cl at 3.68 Å", "Mg": "2 Cl at 2.54 Å and 4 Br at 2.68 Å [MgCl₂Br₄ octahedron]", "Br1": "2 Mg at 2.68 Å (180° apart) and 4 Cs at 3.58 Å", "Br2": "1 Mg at 2.68 Å and 5 Cs (1 at 3.60 and 4 at 3.70 Å)", "Cl": "2 Mg at 2.54 Å (180° apart) and 4 Cs at 3.68 Å"}, "lowest_mixture_of_other_formulas": [{"formula": "CsMgBr3", "space_group": "P6_3/mmc", "share_of_atoms": 0.476, "formation_energy_eV_per_atom": -1.908, "structure_is_from": "the Materials Project"}, {"formula": "CsBr", "space_group": "Pm-3m", "share_of_atoms": 0.286, "formation_energy_eV_per_atom": -2.06, "structure_is_from": "the Materials Project"}, {"formula": "CsMgCl3", "space_group": "P6_3/mmc", "share_of_atoms": 0.238, "formation_energy_eV_per_atom": -2.352, "structure_is_from": "the Materials Project"}], "energy_above_that_mixture_meV_per_atom": 11}, "notes_on_the_results": {"notes": ["Through its 4 Br and 2 Cl, Mg shares corners with 4 Mg (Mg–Cl/Br–Mg 180°). That count leaves out Cs.", "No moments survive from a start with parallel spins.", "The band gap is indirect, from the zone-boundary point k = (0.5, 0.5, 0) to Γ. The least direct gap lies at Γ. Here k is in the reciprocal axes of the conventional cell."], "on_the_method": {"known_error": "On compounds with a large volume per atom in our tests, it missed measured formation enthalpies by 0.06 eV per atom and volumes by 1.7% on average. Its competing phases and elements may have used any of our builds. Put on one zero, their energies agreed within 0.13 meV per atom in nine of ten, but about one magnetic run in fifty ended in another state."}}, "run_times": {"relaxation_and_ground_state": ["The learned potential PET-MAD, first guess at the structure, which DFT may not use (7 atoms): 10 s on 4 vCPUs (Intel Xeon).", "r²SCAN+rVV10 single point, 2 runs (7 atoms): 17 s (36 k-points, spin-polarised) and 26 s (200 k-points) on 4 vCPUs (Intel Xeon).", "r²SCAN+rVV10 relaxation (7 atoms, 36 k-points, 6 steps): 10 s on 4 vCPUs (Intel Xeon).", "r²SCAN+rVV10 single point with band energies, 2 runs (7 atoms, 36 k-points): 9 s (bands at 62 k-points) and 12 s (bands at 16 k-points) on 4 vCPUs (Intel Xeon).", "Together these used 5.6 vCPU-minutes."]}}